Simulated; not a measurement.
{"material": "amorphous Ti₀.₉Zn₀.₁O₁.₃₈N₀.₃₅ on GaN", "family": "amorphous insulators on GaN and silicon carbide", "design": {"channel": "GaN", "host": "Ti", "guest": "Zn", "share": 0.1, "nitrogen": 0.2}, "what": "one cell of amorphous Ti₀.₉Zn₀.₁O₁.₃₈N₀.₃₅", "formula": "Ti36Zn4N14O55", "method": "Quenched from the melt with the learned potential PET-MAD, which also gave the vibrations, and relaxed with its cell in r²SCAN (our DFT code). The gap with vibrations is from one snapshot, so its difference from the gap at rest is noisy. A gap is at Γ. It passes over one filled level for every 20 anions, and up to as many empty ones that are spread over fewer than ten atoms. The optical permittivity is from r²SCAN in VASP.", "check_against_measurements": {"summary": "Barriers for holes were compared with 18 photoemission values from three groups, mostly of simple oxides on GaN. A change of insulator within one group's values was 0.63 eV off, against 1.03 eV for predicting no change, but among the metal oxides alone it was hardly better than predicting no change. Barriers for electrons failed the same check (1.6 eV off, no better than no change), and oxynitrides, the interface's own dipole and the other properties are unchecked.", "properties": {"barrier for holes": {"bar": "missed, with an error in a change of 0.63 eV, where 0.5 was allowed and predicting no change gives 1.03", "least_change_taken_as_resolved": "0.65 eV"}}, "failed": {"barrier for electrons": "an error in a change of 1.63 eV, against a bar of 0.50 and 1.60 for predicting no change"}}, "known_limit": "Against 12 measured cases on GaN and SiC, ten of this method's conduction edges were within about 0.8 eV, as often high as low. MgO's was about 3 eV too low, and that of an oxide of Al and Ti 1.5 eV too high. So a change in the barrier for electrons between insulators was no better than predicting none.", "caveats": ["By our own rule, a cell is partly crystallised if its cations' strongest Bragg peak is over half a perfect crystal's. Glassy ones have 0.15 to 0.4 of it, and some lie between.", "The hybrid's gaps of these glasses can miss those of real films by about 2 eV either way. Silica's is 9.9 eV against a measured 8.9 (Afanas'ev and Stesmans, 2000), and MgO's barriers on GaN are 2.3 eV for holes and 0.1 for electrons, against a measured 1.2 and 2.8 (Supardan and colleagues, 2019)."], "quench_ps": 14.7, "partly_crystallised": false, "gap_ev": {"r2scan": 2.356, "hse06": 3.292, "dielectric_dependent_pbe0": 3.388, "dielectric_dependent_pbe0_with_vibrations": 3.16}, "cations": {"Ti": {"anions_around": 5.583, "median_bond_angstrom": 1.954}, "Zn": {"anions_around": 4.25, "median_bond_angstrom": 1.998}}, "largest_force_left_ev_angstrom": 0.037, "structure_from_learned_potential": {"lattice_angstrom": [[10.904, 0.0, 0.0], [0.0, 10.904, 0.0], [0.0, 0.0, 10.904]], "sites_fractional": [["O", 0.5141, 0.6394, 0.0239], ["O", 0.6666, 0.5947, 0.2992], ["O", 0.3633, 0.0176, 0.8368], ["O", 0.2453, 0.6759, 0.084], ["N", 0.2178, 0.4282, 0.1107], ["O", 0.9678, 0.3124, 0.2904], ["Ti", 0.934, 0.8493, 0.9411], ["Ti", 0.3728, 0.0157, 0.0111], ["Ti", 0.571, 0.5966, 0.6337], ["O", 0.9456, 0.2028, 0.7709], ["Ti", 0.649, 0.1936, 0.0051], ["O", 0.3993, 0.4247, 0.9211], ["N", 0.5651, 0.4978, 0.7702], ["Ti", 0.5705, 0.4935, 0.9449], ["Ti", 0.1547, 0.2131, 0.7521], ["O", 0.4573, 0.029, 0.3143], ["Ti", 0.4637, 0.831, 0.5772], ["Zn", 0.9311, 0.939, 0.4036], ["N", 0.7617, 0.9229, 0.424], ["O", 0.1745, 0.0604, 0.6637], ["Ti", 0.4076, 0.3901, 0.7508], ["Ti", 0.1096, 0.565, 0.0052], ["Ti", 0.4646, 0.8538, 0.3161], ["O", 0.0193, 0.7237, 0.0286], ["N", 0.162, 0.5993, 0.8515], ["N", 0.7473, 0.1831, 0.6356], ["Ti", 0.683, 0.7057, 0.0672], ["O", 0.3152, 0.2454, 0.7595], ["O", 0.7501, 0.1621, 0.1522], ["N", 0.4195, 0.2495, 0.2526], ["Ti", 0.9043, 0.2802, 0.6152], ["O", 0.0131, 0.533, 0.1894], ["O", 0.6449, 0.3335, 0.2948], ["O", 0.8162, 0.754, 0.1769], ["Ti", 0.9301, 0.3284, 0.9056], ["O", 0.5632, 0.4666, 0.5046], ["Ti", 0.1153, 0.404, 0.257], ["N", 0.2794, 0.966, 0.1602], ["O", 0.083, 0.7864, 0.2592], ["Ti", 0.0542, 0.1758, 0.3624], ["N", 0.9068, 0.454, 0.6842], ["O", 0.2995, 0.473, 0.6534], ["O", 0.0975, 0.3236, 0.6317], ["Ti", 0.5562, 0.1586, 0.2632], ["Ti", 0.8584, 0.5266, 0.5345], ["Ti", 0.2584, 0.6501, 0.7023], ["Ti", 0.199, 0.9504, 0.5268], ["O", 0.5306, 0.9917, 0.6122], ["O", 0.5652, 0.338, 0.0383], ["O", 0.0368, 0.9021, 0.8279], ["Ti", 0.1532, 0.4449, 0.5227], ["N", 0.7753, 0.9455, 0.7002], ["Ti", 0.2001, 0.9492, 0.8033], ["Ti", 0.6368, 0.2873, 0.5403], ["O", 0.8723, 0.6758, 0.3923], ["O", 0.0205, 0.949, 0.0707], ["O", 0.7694, 0.284, 0.9117], ["O", 0.4796, 0.8741, 0.0003], ["O", 0.0625, 0.8837, 0.4941], ["O", 0.1697, 0.3185, 0.4079], ["O", 0.4101, 0.6624, 0.5968], ["O", 0.9612, 0.4969, 0.9314], ["Ti", 0.0029, 0.5779, 0.7688], ["Ti", 0.3773, 0.7403, 0.9747], ["O", 0.4423, 0.4862, 0.2136], ["O", 0.2011, 0.0754, 0.3962], ["O", 0.2451, 0.8673, 0.956], ["O", 0.2483, 0.8355, 0.6778], ["O", 0.214, 0.5281, 0.3494], ["Zn", 0.8067, 0.3048, 0.2561], ["O", 0.1198, 0.3307, 0.8845], ["Ti", 0.1522, 0.2278, 0.017], ["Ti", 0.7878, 0.0947, 0.7894], ["O", 0.149, 0.1044, 0.897], ["O", 0.1545, 0.2121, 0.2057], ["Zn", 0.6283, 0.934, 0.9245], ["O", 0.3769, 0.689, 0.8275], ["O", 0.8402, 0.0195, 0.9573], ["O", 0.6015, 0.8168, 0.2147], ["O", 0.1104, 0.6083, 0.6246], ["Ti", 0.2979, 0.1159, 0.251], ["O", 0.6227, 0.1539, 0.4396], ["N", 0.6227, 0.099, 0.8589], ["Ti", 0.3056, 0.584, 0.2232], ["N", 0.5631, 0.7918, 0.4465], ["Ti", 0.9551, 0.6809, 0.244], ["O", 0.9659, 0.1679, 0.5025], ["O", 0.9594, 0.062, 0.2728], ["O", 0.3428, 0.879, 0.4627], ["O", 0.0066, 0.4836, 0.4586], ["O", 0.7177, 0.552, 0.0156], ["Ti", 0.3835, 0.3411, 0.0949], ["Ti", 0.9081, 0.0883, 0.1038], ["Ti", 0.5686, 0.4766, 0.3314], ["Ti", 0.6903, 0.0191, 0.5499], ["O", 0.5369, 0.0891, 0.0935], ["Ti", 0.1529, 0.8524, 0.1181], ["N", 0.7395, 0.7948, 0.9265], ["O", 0.909, 0.7134, 0.7845], ["O", 0.5826, 0.7645, 0.7079], ["O", 0.3716, 0.7215, 0.2765], ["O", 0.5135, 0.2773, 0.6565], ["Zn", 0.4808, 0.1141, 0.7414], ["Ti", 0.75, 0.7791, 0.7415], ["O", 0.7425, 0.6402, 0.6077], ["N", 0.9729, 0.2316, 0.0439], ["Ti", 0.7155, 0.7724, 0.3479], ["N", 0.3264, 0.1879, 0.0464], ["O", 0.7905, 0.3739, 0.4983]]}, "structure_after_r2scan": {"lattice_angstrom": [[11.274, 0.137, 0.109], [0.137, 10.768, -0.104], [0.109, -0.104, 10.781]], "sites_fractional": [["O", 0.5091, 0.6503, 0.0247], ["O", 0.661, 0.5861, 0.2868], ["O", 0.3578, 0.9932, 0.8109], ["O", 0.2384, 0.6775, 0.0868], ["N", 0.225, 0.4245, 0.1098], ["O", 0.9719, 0.3125, 0.2897], ["Ti", 0.9308, 0.8547, 0.9344], ["Ti", 0.3258, 0.0154, 0.9892], ["Ti", 0.5713, 0.5984, 0.6335], ["O", 0.9491, 0.2011, 0.769], ["Ti", 0.6639, 0.2101, 0.0148], ["O", 0.4013, 0.4185, 0.9178], ["N", 0.5596, 0.4966, 0.7673], ["Ti", 0.5626, 0.5003, 0.9425], ["Ti", 0.1674, 0.2155, 0.7466], ["O", 0.445, 0.0219, 0.3028], ["Ti", 0.4708, 0.8352, 0.5826], ["Zn", 0.9416, 0.9205, 0.3823], ["N", 0.7744, 0.9149, 0.4192], ["O", 0.1679, 0.0569, 0.6602], ["Ti", 0.4116, 0.3876, 0.7476], ["Ti", 0.1082, 0.564, 0.0041], ["Ti", 0.466, 0.8476, 0.319], ["O", 0.0137, 0.7199, 0.0314], ["N", 0.1575, 0.6031, 0.8501], ["N", 0.7517, 0.185, 0.6369], ["Ti", 0.6782, 0.7075, 0.0674], ["O", 0.3222, 0.2383, 0.7493], ["O", 0.7843, 0.1871, 0.1465], ["N", 0.4143, 0.2516, 0.2577], ["Ti", 0.9066, 0.2783, 0.6187], ["O", 0.0214, 0.5311, 0.186], ["O", 0.6422, 0.3233, 0.3016], ["O", 0.8091, 0.7464, 0.1736], ["Ti", 0.9388, 0.3268, 0.9028], ["O", 0.5677, 0.4661, 0.5037], ["Ti", 0.1173, 0.3998, 0.2592], ["N", 0.2523, 0.9696, 0.1536], ["O", 0.0554, 0.7952, 0.262], ["Ti", 0.0557, 0.1737, 0.3595], ["N", 0.9101, 0.4557, 0.6817], ["O", 0.3029, 0.472, 0.6518], ["O", 0.1054, 0.3229, 0.6322], ["Ti", 0.5479, 0.1558, 0.2772], ["Ti", 0.8563, 0.5261, 0.5292], ["Ti", 0.2578, 0.6443, 0.7031], ["Ti", 0.1987, 0.9496, 0.5195], ["O", 0.5442, 0.9909, 0.6157], ["O", 0.5656, 0.3474, 0.0423], ["O", 0.0325, 0.9026, 0.8217], ["Ti", 0.1495, 0.4487, 0.5241], ["N", 0.773, 0.9441, 0.7035], ["Ti", 0.1933, 0.9386, 0.7908], ["Ti", 0.641, 0.2836, 0.5428], ["O", 0.8614, 0.6615, 0.3856], ["O", 0.0138, 0.945, 0.0646], ["O", 0.7816, 0.2847, 0.9157], ["O", 0.4516, 0.8952, 0.0079], ["O", 0.0667, 0.8857, 0.4901], ["O", 0.1685, 0.3187, 0.4058], ["O", 0.416, 0.6665, 0.6027], ["O", 0.9658, 0.4982, 0.9286], ["Ti", 0.0005, 0.5806, 0.77], ["Ti", 0.3701, 0.7456, 0.9813], ["O", 0.4378, 0.4878, 0.2162], ["O", 0.2022, 0.0748, 0.3933], ["O", 0.2277, 0.8614, 0.9492], ["O", 0.2324, 0.8228, 0.6687], ["O", 0.2121, 0.5316, 0.3513], ["Zn", 0.8092, 0.3069, 0.2856], ["O", 0.1273, 0.3334, 0.8786], ["Ti", 0.1636, 0.2407, 0.0171], ["Ti", 0.7833, 0.0972, 0.7942], ["O", 0.1718, 0.1007, 0.905], ["O", 0.1582, 0.216, 0.2044], ["Zn", 0.6112, 0.9534, 0.9693], ["O", 0.368, 0.6879, 0.8334], ["O", 0.8486, 0.0259, 0.9525], ["O", 0.6007, 0.8171, 0.2148], ["O", 0.1121, 0.6053, 0.6263], ["Ti", 0.2981, 0.1139, 0.2475], ["O", 0.6223, 0.1437, 0.4446], ["N", 0.6249, 0.1077, 0.8712], ["Ti", 0.3011, 0.5833, 0.2245], ["N", 0.5678, 0.7875, 0.4492], ["Ti", 0.9474, 0.6761, 0.2346], ["O", 0.9694, 0.1701, 0.5016], ["O", 0.9671, 0.0624, 0.2688], ["O", 0.3542, 0.885, 0.4719], ["O", 0.0079, 0.486, 0.4582], ["O", 0.7078, 0.5538, 0.9995], ["Ti", 0.3904, 0.3386, 0.099], ["Ti", 0.9193, 0.0985, 0.0992], ["Ti", 0.566, 0.4728, 0.3287], ["Ti", 0.6987, 0.0111, 0.5498], ["O", 0.5867, 0.0954, 0.1209], ["Ti", 0.1403, 0.8501, 0.1168], ["N", 0.7237, 0.8097, 0.936], ["O", 0.8995, 0.7152, 0.7954], ["O", 0.5822, 0.7656, 0.714], ["O", 0.3685, 0.727, 0.2718], ["O", 0.5204, 0.2718, 0.6572], ["Zn", 0.4861, 0.1054, 0.7529], ["Ti", 0.7412, 0.7811, 0.7523], ["O", 0.7417, 0.636, 0.6132], ["N", 0.9932, 0.2376, 0.0378], ["Ti", 0.7144, 0.7692, 0.3468], ["N", 0.336, 0.1828, 0.0473], ["O", 0.7941, 0.3723, 0.4905]]}, "run_times": ["r²SCAN and HSE06 on the channel's crystal in our DFT code (4 atoms): 11 s on 16 vCPUs (Intel Xeon).", "melt, quench and vibrations of the glass with PET-MAD, 6 runs (109 atoms): 2,944 to 3,206 s each on 4 vCPUs (AMD EPYC).", "r²SCAN relaxation of the glass in our DFT code, 6 runs (109 atoms): 180 to 364 s each on 16 vCPUs (AMD EPYC).", "levels of the glass in our DFT code, once with HSE06 and twice with dielectric-dependent PBE0, 6 runs (109 atoms): 330 to 1,039 s each on 16 vCPUs (AMD EPYC, Intel Xeon).", "melt and quench of the insulator on the channel with PET-MAD, 10 runs (291 atoms): 1,472 to 1,752 s each on 16 vCPUs (AMD EPYC).", "r²SCAN relaxation of the stack in our DFT code, 10 runs (381 atoms): 394 to 645 s each on 16 vCPUs (AMD EPYC, Intel Xeon)."]}